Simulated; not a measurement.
{"formula": "Mg3ZnSe4", "space_group": "P-43m", "property": "point defect", "of": {"defect": "Mg on Zn's site"}, "method": {"name": "r²SCAN+rVV10 supercell at one k-point, searched from several starting structures in PBEsol, corrected for its size, and set against HSE06's band edges", "program": "VASP 6.6.1, with our DFT code for the band edges and the permittivity, and pydefect 0.10.1 for the correction", "known_error": "This sort of defect wasn't checked systematically, but donors' levels deeper than 0.1 eV were 0.4 eV from measured ones on average, and anion vacancies' 0.6 eV; formation energies were 0.5 eV off for Schottky and Frenkel pairs, nearly all in halides, and a like calculation of neutral oxygen vacancies was 0.8 eV off."}, "notes": ["Charges from +2 to −2 were calculated, in a supercell of 48 atoms whose images lie 10.1 Å apart. There, at one mean-value k-point, away from Γ, VASP relaxed 16 defect structures with PBEsol, and then, with r²SCAN+rVV10, the best at each charge that the defect held. A relaxation stops, often at its first step in the second functional, once it is predicted to gain under 4 meV more in the first or 8 meV in the second, and that gain is counted. One that runs out of steps may have up to 50 meV left. The size correction (after Kumagai and Oba) uses a static permittivity of 7.3.", "An electron that might trap itself beside it wasn't sought. Only the nearest neighbours are listed, so longer bonds may be left out. HSE06 often makes so wide a gap too narrow, by a few tenths of an eV or, in the widest, by over 2 eV, so levels may lie further from one edge or both than is given, and one just inside the true gap may be missed. The edges' error also passes into the formation energies of charged states, and of those with a shallow or localised carrier.", "The remaining notes are on the crystal's structure and ground state.", "The gap in r²SCAN+rVV10 is typically 20 to 30% too narrow, by our tests."], "caution": "Some of these results are doubtful; see the notes after them.", "structure": {"cell": {"a": 5.857}, "sites": [["Mg", "3c", 0, 0.5, 0.5], ["Zn", "1a", 0, 0, 0], ["Se", "4e", 0.2434, 0.2434, 0.2434]], "relaxed_in": "r²SCAN+rVV10", "starting_structure": "a calculated one from the Alexandria database"}, "values": {"host_band_gap_eV": 3.25, "stable_charges": [0], "transition_levels": [], "formation_energy_with_fermi_level_at_valence_band_top_eV": {"0": -0.08}, "formation_energy_with_fermi_level_in_mid_gap_eV": -0.08, "growth_for_these_energies": {"favours_the_defect": "most", "chemical_potentials_from_elements_at_0_K_eV": {"Mg": -1.29, "Zn": 0.0}, "in_equilibrium_with": ["the phases into which the crystal would decompose, in its place", "solid MgSe from the Materials Project", "solid ZnSe from the Materials Project"]}}, "ground_state": {"method": "r²SCAN+rVV10", "program": "our DFT code", "energy_above_hull_meV_per_atom": 31, "magnetic_order": "none"}, "notes_on_the_results": {"notes": ["Aligned by the mean electrostatic potential, HSE06's valence-band top lies 0.34 eV below r²SCAN+rVV10's, and its conduction-band bottom 0.13 eV above r²SCAN+rVV10's, whose gap is 2.78 eV with the supercell's settings. Unless it is said below, a deep level stays put while those edges move, so its depth changes by that edge's shift.", "The defect is neutral at every Fermi level, with no level in the gap.", "At a charge of 0, it has 4 Se at 2.57 Å, where Zn had 4 Se at 2.47 Å.", "These energies put the crystal 31 meV per atom above its competing phases of other formulas, so it is taken as level with them, which narrows the chemical potentials' range or fixes them.", "With the Fermi level at the valence-band top, the formation energy is 0.95 eV at a charge of +2 and 8.62 eV at −2. By these runs those charges are never stable, and in a larger cell the defect may not keep them.", "When neutral it costs about nothing, so it mixes freely with the host."]}, "run_times": {"this_property": ["Our DFT code, r²SCAN single point, 2 runs (8 atoms): 7 s (54 k-points) and 27 s (256 k-points) on 4 vCPUs.", "Our DFT code, r²SCAN single point with band energies, 3 runs (8 atoms): from 4 s (54 k-points, bands at 2 k-points) to 9 s (54 k-points, bands at 19 k-points) on 4 vCPUs, summing to 21 s.", "Our DFT code, HSE06 single point (8 atoms, 54 k-points): 9 s on 16 vCPUs (AMD EPYC).", "Our DFT code, r²SCAN DFPT Γ-point phonons, permittivity and Born charges with their ground state (8 atoms, 5×5×5 k-mesh, further k-points of its own for the field's response): 71 s on 4 vCPUs (Intel Xeon 6975P-C).", "pydefect, finite-size charge corrections, 19 runs: 2 to 5 s each on 4 vCPUs (AMD EPYC), summing to 56 s.", "Its runs, timed or not, include those on the perfect crystal, and any on an element, but not those behind its hull of competing phases."]}}